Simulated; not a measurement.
{"formula": "La2SbN", "space_group": "P4/nmm", "property": "Mössbauer parameters", "of": {"nucleus": "121Sb"}, "method": {"name": "r²SCAN+rVV10", "program": "dft", "known_error": "In our tests its isomer shifts missed 16 measured ones by 0.5 mm/s on average, and its quadrupole couplings missed 83 measured ones of various elements, three of them Sb's, by 10% in the median."}, "notes": ["The parameters are for atoms at rest. Velocities are for the γ ray of 37.13 keV. The coupling is eQVzz, for the ground level's tabulated quadrupole moment Q of −543 mb (Stone, IAEA, INDC(NDS)-0833, 2021).", "The isomer shift is against InSb, from the density at the nucleus by a straight line that is fitted to the measured shifts of 16 sites. In our tests that line put InSb itself at +0.47 mm/s, and not at zero. How well it ranks similar crystals hasn't been tested.", "Spin–orbit coupling is left out, which can move the gradients at and beside Sb. In our tests it moved some heavy elements' by next to nothing, and Bi's in Bi₂Se₃ by over half."], "caution": "Some of these results are doubtful; see the notes after them.", "structure": {"origin_choice": 2, "cell": {"a": 4.775, "c": 9.41}, "sites": [["La", "2a", 0.75, 0.25, 0], ["La", "2c", 0.25, 0.25, 0.3309], ["Sb", "2c", 0.25, 0.25, 0.7009], ["N", "2c", 0.25, 0.25, 0.0902]], "relaxed_in": "r²SCAN+rVV10", "starting_structure": "a calculated one, made by putting other elements into a structure from the Materials Project or the Crystallography Open Database and relaxing it with the learned potential PET-OMat"}, "values": {"sites": {"Sb": {"isomer_shift_mm_per_s": 1.23, "quadrupole_coupling_mm_per_s": 0.33, "Vzz_1e21_V_per_m2": -0.75, "asymmetry": 0, "Vzz_axis": "along c (along its bonds to La and N)"}}}, "ground_state": {"method": "r²SCAN+rVV10", "program": "dft", "energy_above_hull_meV_per_atom": 0, "magnetic_order": "none"}, "notes_on_the_results": {"notes": ["At Sb, a coarser mesh of k-points changes the quadrupole coupling by 0.02 mm/s.", "By Löwdin's projections, Sb's valence shell holds 1.58 s and 3.99 p electrons, of which the p orbital along the axis of Vzz holds 1.34 electrons, and the two across it 1.32 each on average. These counts move charge from anions to cations, so they compare only between sites with like neighbours, and to about 0.03 electron. In our tests an imbalance of under 0.2 electron followed the gradient poorly. In a few test crystals an s electron was worth about −19 mm/s of shift, and a p electron +1.", "The remaining notes are on the crystal's structure and ground state.", "The ground state's bands, in r²SCAN+rVV10, touch or overlap only slightly, and that functional can close a real gap."]}, "run_times": {"this_property": ["r²SCAN+rVV10 single point with electric field gradients, 2 runs (8 atoms): 11 s (968 k-points) and 16 s (1,728 k-points) on 16 vCPUs (AMD EPYC).", "r²SCAN+rVV10 single point (8 atoms, 432 k-points): 28 s on 4 vCPUs (AMD EPYC).", "Together these used 9.1 vCPU-minutes."]}}